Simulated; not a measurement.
{"formula": "HfZr3Cu2", "space_group": "P4/mmm", "property": "relaxed structure and formation energy", "method": {"name": "r²SCAN", "program": "dft", "known_error": "On alloys and other crystals with few anions or none in our tests, it missed measured formation enthalpies by 0.05 eV per atom and volumes by 1.5% on average. Its competing phases and elements may have used any of our builds. Put on one zero, their energies agreed within 0.13 meV per atom in nine of ten, but about one magnetic run in fifty ended in another state."}, "notes": ["A learned potential took the relaxation's first steps, and DFT finished it. No distortion of lower symmetry was looked for, except any that an order of spins or orbitals brings, so the crystal may be unstable against one.", "The values with spin–orbit coupling rest on a further run, with no atom moved and the spins started along c. All the others leave it out.", "The hull is built from a list of measured and predicted phases of these elements, in the same method. Most of those were relaxed by a learned potential and then loosely by DFT, which in a few left the potential's cell as it was.", "In our tests the cohesive energies of 22 transition metals missed by 0.4 eV per atom on average, and a compound carries its elements' errors in proportion.", "The states at the Fermi level are averaged over about 0.1 eV.", "A label such as Zr1 counts that element's sites, in the structure's order.", "The formation energy is relative to hcp Hf, ω-Zr (lower in r²SCAN than its usual form) and fcc Cu.", "r²SCAN can give a metal moments that are too large, or that the real one lacks, and can choose the wrong order."], "caution": "Some of these results are doubtful; see the notes after them.", "structure": {"cell": {"a": 3.219, "c": 11.069}, "sites": [["Hf", "1a", 0, 0, 0], ["Zr", "1d", 0.5, 0.5, 0.5], ["Zr", "2h", 0.5, 0.5, 0.1955], ["Cu", "2g", 0, 0, 0.3484]], "relaxed_in": "r²SCAN", "before_relaxation": {"source": "a calculated one from the Alexandria database", "space_group": "P4/mmm", "cell": {"a": 3.18, "c": 11.453}, "sites": [["Hf", "1a", 0, 0, 0], ["Zr", "1d", 0.5, 0.5, 0.5], ["Zr", "2h", 0.5, 0.5, 0.1915], ["Cu", "2g", 0, 0, 0.3479]]}}, "values": {"formation_energy_eV_per_atom": -0.076, "energy_above_hull_meV_per_atom": 59, "cohesive_energy_eV_per_atom": 5.28, "band_gap_eV": 0.0, "states_at_fermi_level_per_eV_per_atom": 0.83, "unenhanced_sommerfeld_coefficient_mJ_per_K2_per_mol_of_atoms": 1.97, "density_g_per_cm3": 8.39, "volume_Å3_per_atom": 19.11, "magnetic_order": "ferromagnetic", "kind_of_order_is_decided_in_this_method": false, "net_moment_μB_per_formula_unit": 0.93, "formation_energy_with_spin_orbit_eV_per_atom": -0.079, "band_gap_with_spin_orbit_eV": 0.0, "states_at_fermi_level_with_spin_orbit_per_eV_per_atom": 0.82, "dimensions_of_bonding": 3, "is_polar": false, "nearest_neighbours_Å": {"Zr–Cu": 2.83, "Hf–Zr": 3.14}, "neighbours": {"Hf": "8 Zr at 3.14 Å and 4 Hf at 3.22 Å [cuboctahedron]", "Zr1": "8 Cu at 2.83 Å and 6 Zr (4 at 3.22 and 2 at 3.37 Å)", "Zr2": "4 Cu at 2.84 Å, 4 Hf at 3.14 Å and 5 Zr (4 at 3.22 and 1 at 3.37 Å)", "Cu": "8 Zr (4 at 2.83 and 4 at 2.84 Å) and 4 Cu at 3.22 Å"}, "shortest_distances_of_other_pairs_Å": {"Hf–Cu": 3.86}, "lowest_mixture_of_other_formulas": [{"formula": "Zr2Cu", "space_group": "I4/mmm", "share_of_atoms": 0.5, "formation_energy_eV_per_atom": -0.128, "structure_is_from": "the Materials Project"}, {"formula": "HfZrCu", "space_group": "I4mm", "share_of_atoms": 0.5, "formation_energy_eV_per_atom": -0.143, "structure_is_from": "OQMD"}], "energy_above_that_mixture_meV_per_atom": 59}, "notes_on_the_results": {"notes": ["Another structure of this formula, one from OQMD in space group P4mm, lies 59 meV per atom below the crystal. That structure has a formation energy of −0.135 eV per atom and 19.1 Å³ per atom, and is listed with 6 atoms in its primitive cell. On its own mesh of k-points, that structure's gap is zero in r²SCAN.", "The magnetic order is undecided, since the lowest states are too close to rank with confidence."]}, "run_times": {"relaxation_and_ground_state": ["The learned potential PET-MAD, first guess at the structure, which DFT may not use (6 atoms): 19 s on 4 vCPUs (AMD EPYC).", "r²SCAN single point, 8 runs: from 10 s (6 atoms, 72 k-points, spin-polarised) to 1.7 min (12 atoms, 144 k-points, spin-polarised, light settings) on 4 vCPUs (Intel Xeon), summing to 4.8 min.", "r²SCAN single point, 2 runs (spin-polarised): 43 s (24 atoms, 96 k-points, light settings) and 63 s (12 atoms, 484 k-points) on 16 vCPUs (AMD EPYC).", "r²SCAN relaxation (6 atoms, 324 k-points, spin-polarised, 6 steps): 13 s on 16 vCPUs (Intel Xeon).", "r²SCAN single point, 3 runs (12 atoms, 144 k-points, spin-polarised, light settings): 80 s to 4.4 min each on 4 vCPUs (Intel Xeon), summing to 7.1 min.", "r²SCAN single point with band energies (6 atoms, 968 k-points, bands at 198 k-points, spin-polarised): 31 s on 16 vCPUs (Intel Xeon).", "r²SCAN single point with density of states (6 atoms, 243 k-points, 1,944-point k-mesh for the density of states, spin-polarised): 9 s on 16 vCPUs (AMD EPYC).", "r²SCAN+SOC single point with density of states (6 atoms, 243 k-points, 1,944-point k-mesh for the density of states): 31 s on 16 vCPUs (Intel Xeon).", "Together these used 1.7 vCPU-hours."]}}